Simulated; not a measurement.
{"formula": "SnV5(PO4)6", "space_group": "P1", "property": "relaxed structure and formation energy", "method": {"name": "r²SCAN+U (U = 1 eV on V)", "program": "dft", "known_error": "On oxides and halides with a U in our tests, it missed measured formation enthalpies by 0.03 eV per atom and volumes by 1% on average. Its competing phases and elements may have used any of our builds. Put on one zero, their energies agreed within 0.13 meV per atom in nine of ten, but about one magnetic run in fifty ended in another state."}, "notes": ["A learned potential took the relaxation's first steps, and DFT finished it. No distortion of lower symmetry was looked for, except any that an order of spins or orbitals brings, so the crystal may be unstable against one.", "The values with spin–orbit coupling rest on a further run, with no atom moved and the spins started along c. All the others leave it out.", "The hull is built from a list of measured and predicted phases of these elements, in the same method. Most of those were relaxed by a learned potential and then loosely by DFT, which in a few left the potential's cell as it was.", "The energies of the metals with a U, and of O₂, F₂ and Cl₂, each have a shift that is fitted to measured formation enthalpies.", "The states at the Fermi level are averaged over about 0.1 eV.", "A label such as V1 counts that element's sites, in the structure's order.", "r²SCAN+U can choose the wrong magnetic order, or give one to a crystal that really has none.", "With a U, an order of the d orbitals can distort a crystal far more than it really does."], "caution": "Some of these results are doubtful; see the notes after them.", "values": {"formation_energy_eV_per_atom": -2.469, "energy_above_hull_meV_per_atom": 48, "band_gap_eV": 0.0, "states_at_fermi_level_per_eV_per_atom": 0.23, "unenhanced_sommerfeld_coefficient_mJ_per_K2_per_mol_of_atoms": 0.54, "density_g_per_cm3": 3.56, "volume_Å3_per_atom": 12.21, "magnetic_order": "ferrimagnetic", "kind_of_order_is_decided_in_this_method": false, "net_moment_μB_per_formula_unit": 3.0, "formation_energy_with_spin_orbit_eV_per_atom": -2.468, "band_gap_with_spin_orbit_eV": 0.0, "states_at_fermi_level_with_spin_orbit_per_eV_per_atom": 0.23, "dimensions_of_bonding": 3, "is_polar": true, "nearest_neighbours_Å": {"P–O": 1.49, "V–O": 1.92, "Sn–O": 1.98}, "neighbours": {"Sn": "6 O at 1.98 to 2.09 Å [SnO₆ octahedron, angles 77 to 102°]", "V1 and V4": "6 O at 2.11 to 2.20 Å", "V2, V3 and V5": "6 O at 1.92 to 2.07 Å [VO₆ octahedron, angles 77 to 99°]", "P1, P2, P3, P4, P5 and P6": "4 O at 1.49 to 1.58 Å", "O1, O4, O8, O9, O12, O13, O16, O17 and O21": "1 P at 1.49 to 1.51 Å and 1 V at 1.92 to 1.98 Å (P–O–V 151 to 158°)", "O2, O6, O10, O11, O14, O15, O18, O19 and O23": "1 P at 1.54 to 1.56 Å and 2 V at 2.01 to 2.15 Å", "O3, O7 and O22": "1 P at 1.57 to 1.58 Å, 1 Sn at 2.07 to 2.09 Å and 1 V at 2.18 to 2.20 Å", "O5, O20 and O24": "1 P at 1.53 Å and 1 Sn at 1.98 Å (P–O–Sn 147 to 151°)"}, "shortest_distances_of_other_pairs_Å": {"V–V": 2.86, "Sn–V": 3.03}, "lowest_mixture_of_other_formulas": [{"formula": "VPO4", "space_group": "Cmcm", "share_of_atoms": 0.833, "formation_energy_eV_per_atom": -2.574, "structure_is_from": "the Materials Project"}, {"formula": "SnPO4", "space_group": "P2_1/c", "share_of_atoms": 0.167, "formation_energy_eV_per_atom": -2.233, "structure_is_by_analogy": true}], "energy_above_that_mixture_meV_per_atom": 48}, "structure": {"cell": {"a": 8.462, "b": 8.473, "c": 8.501, "alpha": 60.76, "beta": 60.96, "gamma": 60.88}, "sites": [["Sn", "1a", 0, 0, 0], ["V", "1a", 0.1476, 0.1465, 0.147], ["V", "1a", 0.2872, 0.2821, 0.288], ["V", "1a", 0.4992, 0.5007, 0.5006], ["V", "1a", 0.6453, 0.6418, 0.644], ["V", "1a", 0.7888, 0.782, 0.7844], ["P", "1a", 0.1006, 0.6821, 0.3943], ["P", "1a", 0.1941, 0.5965, 0.891], ["P", "1a", 0.3971, 0.0987, 0.6852], ["P", "1a", 0.5988, 0.8888, 0.1922], ["P", "1a", 0.6858, 0.3951, 0.0998], ["P", "1a", 0.8894, 0.1886, 0.5959], ["O", "1a", 0.0372, 0.6459, 0.8216], ["O", "1a", 0.0492, 0.203, 0.4005], ["O", "1a", 0.0879, 0.8852, 0.2364], ["O", "1a", 0.1421, 0.5313, 0.3212], ["O", "1a", 0.1615, 0.7495, 0.9595], ["O", "1a", 0.2067, 0.3993, 0.0501], ["O", "1a", 0.2377, 0.0847, 0.887], ["O", "1a", 0.253, 0.6422, 0.4662], ["O", "1a", 0.3213, 0.1405, 0.5359], ["O", "1a", 0.3942, 0.5817, 0.7344], ["O", "1a", 0.4018, 0.0496, 0.2088], ["O", "1a", 0.4641, 0.2536, 0.6469], ["O", "1a", 0.5366, 0.3231, 0.1361], ["O", "1a", 0.5528, 0.8983, 0.7024], ["O", "1a", 0.5806, 0.7303, 0.3916], ["O", "1a", 0.6469, 0.4622, 0.2532], ["O", "1a", 0.6465, 0.8269, 0.0327], ["O", "1a", 0.7065, 0.5521, 0.8985], ["O", "1a", 0.7318, 0.3881, 0.5819], ["O", "1a", 0.7527, 0.9536, 0.1658], ["O", "1a", 0.8235, 0.0307, 0.6413], ["O", "1a", 0.8898, 0.2363, 0.0831], ["O", "1a", 0.8997, 0.699, 0.5488], ["O", "1a", 0.9573, 0.1544, 0.7505]], "relaxed_in": "r²SCAN+U (U = 1 eV on V)", "before_relaxation": {"source": "a calculated one from the Materials Project", "space_group": "R3", "cell": {"a": 8.708, "c": 21.157}, "sites": [["Sn", "3a", 0, 0, 0], ["V", "3a", 0, 0, 0.1469], ["V", "3a", 0, 0, 0.2883], ["V", "3a", 0, 0, 0.5001], ["V", "3a", 0, 0, 0.6443], ["V", "3a", 0, 0, 0.7868], ["P", "9b", 0.0031, 0.7097, 0.3946], ["P", "9b", 0.0369, 0.3694, 0.5597], ["O", "9b", 0.0064, 0.8077, 0.455], ["O", "9b", 0.0138, 0.1801, 0.5663], ["O", "9b", 0.0186, 0.8335, 0.0693], ["O", "9b", 0.1282, 0.4613, 0.6225], ["O", "9b", 0.1385, 0.6702, 0.0008], ["O", "9b", 0.1391, 0.4702, 0.5016], ["O", "9b", 0.1669, 0.4851, 0.8879], ["O", "9b", 0.167, 0.6832, 0.3878]]}}, "notes_on_the_results": {"notes": ["The crystal's structure is within 0.1 Å of space group R3.", "The crystal's relaxation began in space group R3 with 36 atoms in the primitive cell, and didn't keep that symmetry.", "Through its 6 O, Sn shares a face with 1 V, and corners with 6 P. Through its 6 O, V1 shares faces with 1 Sn and 1 V, and corners with 6 P. Through their 6 O, V2, V3 and V5 each share a face with 1 V, and corners with 6 P. Through its 6 O, V4 shares faces with 2 V, and corners with 6 P. Through its 4 O, each P shares corners with 1 Sn and 5 V.", "The formation energy is relative to grey Sn, V's fitted energy, black P (measured enthalpies usually start from red P or else from white P, which lies higher) and O₂'s fitted energy.", "No other structure of this formula was found to lie lower.", "The magnetic order is undecided, since the lowest states are too close to rank with confidence.", "Occupations of the d shells' natural orbitals, out of 1 for each spin, with U = 1 eV on V: V1, majority 0.99, 0.98, 0.73, 0.15, 0.14 and minority 0.12 × 2, 0.04, 0.03 × 2; V2, majority 0.99, 0.98, 0.23, 0.21, 0.13 and minority 0.20, 0.19, 0.10, 0.07 × 2; V3, majority 0.99, 0.88, 0.24, 0.22, 0.15 and minority 0.21, 0.20, 0.11, 0.08, 0.07; V4, majority 0.99, 0.98, 0.55, 0.17, 0.16 and minority 0.14, 0.13, 0.04 × 2, 0.03. Other sites are left out.", "The electrons with a U may settle in several states, and this is the lowest that a search found in this cell. The orbitals with a U have less symmetry than the starting structure, and the atoms were free to follow.", "Any gap is under 0.05 eV. Its Fermi level lies about 0.1 eV below a gap of about 1.2 eV, with 1 hole between them for every 36 atoms.", "The crystal comes out as a metal with its U, which suits insulators: a U favours moments, and an order of charges or orbitals that would open a gap can be missed."]}, "run_times": {"relaxation_and_ground_state": ["The learned potential PET-OMat, first guess at the structure, which DFT may not use (36 atoms): 16 s on 4 vCPUs (AMD EPYC).", "r²SCAN+U single point, 2 runs (36 atoms, 3×3×3 k-mesh, spin-polarised): 48 s to 7.8 min each on 16 vCPUs (AMD EPYC).", "r²SCAN+U search for the lowest filling of the orbitals, 3 runs (36 atoms, spin-polarised, light settings): from 86 s (8 k-points) to 27 min (9 k-points) on 4 vCPUs (AMD EPYC), summing to 41 min.", "r²SCAN+U single point, 50 runs: from 29 s (36 atoms, 3×3×3 k-mesh, spin-polarised, light settings) to 6.3 min (72 atoms, 108 k-points, spin-polarised) on 16 vCPUs (AMD EPYC), summing to 77 min.", "r²SCAN+U relaxation, 10 runs (spin-polarised): from 4.4 min (36 atoms, 98 k-points, 7 steps) to 14 min (72 atoms, 60 k-points, 8 steps) on 16 vCPUs (AMD EPYC), summing to 87 min.", "r²SCAN+U single point with band energies, 2 runs (36 atoms, 6×6×6 k-mesh, spin-polarised): 3.8 min (bands at 46 k-points) and 6.3 min (bands at 262 k-points) on 16 vCPUs (AMD EPYC).", "r²SCAN+U single point with density of states (36 atoms, 60 k-points, 480-point k-mesh for the density of states, spin-polarised): 6.2 min on 16 vCPUs (AMD EPYC).", "r²SCAN+U+SOC single point with density of states (36 atoms, 60 k-points, 480-point k-mesh for the density of states): 87 min on 16 vCPUs (AMD EPYC).", "Together these used 76 vCPU-hours."]}}